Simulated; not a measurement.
{"formula": "RaTe2O6", "space_group": "Cmcm", "property": "spin–orbit splittings at the band edges", "method": {"name": "r²SCAN with spin–orbit coupling", "program": "dft", "known_error": "In our tests on 11 semiconductors with no atom heavier than tellurium, r²SCAN's split-off energies were typically 5% under the measured ones (in Carrier and Wei, arXiv:cond-mat/0403409), while its gaps are usually too narrow, and its spin splittings have had only one test against measurement (Sakano et al., arXiv:1205.3005)."}, "notes": ["The bands, and so the gap, were made self-consistent with spin–orbit coupling, with no atom moved.", "The crystal has an inversion, which with time reversal keeps every level twofold, so no band's spins are split.", "Coordinates of k are in the reciprocal axes of the conventional cell.", "The remaining notes are on the crystal's structure and ground state.", "Nearly all the compounds of Ra from which the hull is built are copies of like elements' compounds, so a missing competing phase is likelier than usual.", "The gap in r²SCAN is typically 20 to 30% too narrow, by our tests."], "values": {"r²SCAN_gap_without_the_coupling_eV": 2.5, "r²SCAN_gap_with_the_coupling_eV": 2.51, "valence_top_at": "zone-boundary point k = (0.5, 0.5, 0)", "conduction_bottom_at": "Γ", "valence_spin_splitting_meV": 0, "valence_spin_splitting_coefficient_α_eV_Å": 0, "conduction_spin_splitting_meV": 0, "conduction_spin_splitting_coefficient_α_eV_Å": 0}, "structure": {"cell": {"a": 5.632, "b": 13.166, "c": 7.372}, "sites": [["Ra", "4c", 0, 0.2806, 0.25], ["Te", "4a", 0, 0, 0], ["Te", "4c", 0, 0.5832, 0.25], ["O", "4c", 0, 0.7221, 0.25], ["O", "4c", 0, 0.9525, 0.25], ["O", "16h", 0.2355, 0.1023, 0.0461]], "relaxed_in": "r²SCAN", "starting_structure": "a guess, made by putting other elements into another crystal's structure, with its cell estimated from like compounds, by learned potentials and a fit to DFT's volumes"}, "ground_state": {"method": "r²SCAN", "program": "dft", "energy_above_hull_meV_per_atom": 0, "magnetic_order": "none"}, "notes_on_the_results": {"notes": ["Without the coupling, neither edge is a threefold level that lies clear of the other bands, so no split-off energy is given."]}, "run_times": {"this_property": ["r²SCAN+SOC single point with band energies (18 atoms, 45 k-points, with a search for the band edges over many further k-points): 9.6 min on 16 vCPUs (Intel Xeon)."]}}